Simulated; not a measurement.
{"step": "cyclo[C(CHC)CCHCHCH]* + O* → cyclo[C(CHC)CCCHCH]* + OH*", "face": "Rh(211)", "about": "Part of a network of reactions for the thermal atomic layer deposition of Rh on itself. The slab was cut from the crystal at rev-vdW-DF2's lattice (a = 3.811 Å), and is 8.4 Å thick, with its lowest 50% of atoms held. It has (111) terraces three atoms wide, between (100) steps. In rev-vdW-DF2's tests of this slab with Cl, CO and an adatom, a finer k-mesh than the energies' moved an energy of adsorption by up to 0.02 eV (1.3%), a wider cell (where the site was the same) by 0.006 eV (0.4%), and more held layers by 0.03 eV (1.7%), where the percentages are of those energies' mean size. The clean slab has no moment in rev-vdW-DF2, but r²SCAN+rVV10 has a magnetic state that is 2 meV an atom lower, which isn't used.", "method": "Plane-wave PAW DFT in our DFT code. rev-vdW-DF2 made the structures and vibrations, from starts that learned potentials proposed, and r²SCAN+rVV10, optB88-vdW and RPBE are single points on those structures. optB88-vdW is close kin to rev-vdW-DF2, so their agreement shows little, and RPBE has no dispersion, so it binds large fragments too weakly. A star marks what is adsorbed. Each fragment is alone in its cell on a clean face, where a film that grows is crowded and rough. Energies are electronic, with no zero-point energy unless they say so. The slab is Rh72, with its lowest 36 atoms held, in a cell of 1.07 nm² by 25 Å, with a dipole correction. Its k-mesh is 2×2 shifted for structures and 3×3 for energies, which are extrapolated from a Gaussian smearing of 0.2 eV. Each energy had a search for lower electronic states. rev-vdW-DF2's also tested for a magnet, and the other methods have spin only where it found one. Wavenumbers are with the slab held still, so by the reduced mass the stretch of a bond to one of its atoms is too low, by up to about half where that atom is much the lighter. Reactants and products are each at their lowest found, and apart, from runs that aren't among those timed here. Atoms count as bonded within 1.22 times the sum of their covalent radii plus 0.1 Å, and hollows of different stacking aren't told apart.", "search": "The learned potential PET-MAD began 18 scans and 40 guesses with the bonds half made, and refined the lowest, which it also tried at 24 other places. Another learned potential climbed from 32 copies of the lowest tops. DFT tried 2 of the lowest paths, and a lower one may exist. Moves between sites and conformers are taken to be faster than the step. One calculator jumped between all these structures, which is the likely cause of any warning on its trajectory's energy.", "known_errors": ["Against 15 barriers of small molecules on Ru, Rh, Ir and NiAl, derived from measurements (three are those of functionals that match molecular beams, one of them RPBE), the mean absolute error was 0.41 eV (46% of the mean size) in rev-vdW-DF2, 0.50 (55%) in r²SCAN+rVV10, 0.35 (39%) in optB88-vdW and 0.16 (18%) in RPBE. On average rev-vdW-DF2 put the 7 from the gas 0.56 eV (77%) too low, the 5 splittings on the surface 0.29 eV (31%) too low and the 3 recombinations 0.28 eV (22%) too high. In rev-vdW-DF2, 29 differences between them of over 0.2 eV (0.87 on average) were 58% off, and 86% had the right sign. So rev-vdW-DF2 missed our pass mark (0.2 eV and 25%, with differences under 50% off and 85% right in sign). RPBE met it. Trends between faces are barely tested. No measured case had a halogen, a precursor or a large ligand, or was on Mo or a silicide.", "A random 162 steps were searched again on PET-MAD alone, about three times as hard and from another seed. In rev-vdW-DF2 its top was over 0.1 eV lower (about 14% of a typical barrier) in 24, and that much higher in 11. Only 10 of the lower ones were converged saddles that lead to the products, and those were at most 0.5 eV lower.", "As a test of the program alone, VASP made r²SCAN+rVV10 single points on the same structures for 1099 steps of smaller fragments without spin. Its barriers differed from our DFT code's by a mean 0.004 eV (0.6% of their mean size), and by at most 0.03."], "outcome": "The top is a saddle that was converged on DFT's forces, with a negative curvature along its mode. DFT relaxations from its two sides gave the structures before and after it. Those could stop at 0.05 eV/Å, so either may be a shelf and no true minimum.", "top_above_the_reactants_eV": {"rev-vdW-DF2": 1.52, "r²SCAN+rVV10": 1.52, "optB88-vdW": 1.58, "RPBE": 1.75, "range": "0.23 eV, 14% of their mean size (0.06 eV without RPBE)"}, "reaction_energy_eV": {"rev-vdW-DF2": -0.01, "r²SCAN+rVV10": -0.02, "optB88-vdW": 0.03, "RPBE": 0.01, "range": "0.05 eV, of values near zero (0.05 eV without RPBE)", "signs": "too near zero to tell"}, "rates": {"about": "By transition-state theory, at kT/h over the highest in free energy of the top and the two sides, with no tunnelling, diffusion or count of equivalent paths. Where two fragments meet, a constant is per site, and is to be multiplied by both coverages. The adsorbate's atoms vibrate harmonically on a rigid slab, with imaginary modes and those under 50 cm⁻¹ raised to that, which understates the entropy of what is loosely bound.", "°C": [200, 300, 400], "forward": {"rev-vdW-DF2_zero_point_change_to_the_top_eV": -0.14, "rev-vdW-DF2_prefactor_over_the_top_at_300_°C_per_s": "4.7e+12", "log10_rate_constant_per_s": {"rev-vdW-DF2": [-2.1, 0.5, 2.3], "r²SCAN+rVV10": [-2.1, 0.5, 2.3], "optB88-vdW": [-2.8, 0.0, 1.9], "RPBE": [-4.5, -1.5, 0.7], "range": [2.4, 2.0, 1.6], "range_without_RPBE": [0.7, 0.5, 0.4]}}, "backward": {"rev-vdW-DF2_zero_point_change_to_the_top_eV": -0.12, "rev-vdW-DF2_prefactor_over_the_top_at_300_°C_per_s": "3.0e+12", "log10_rate_constant_per_s": {"rev-vdW-DF2": [-2.5, 0.1, 1.9], "r²SCAN+rVV10": [-2.7, -0.1, 1.8], "optB88-vdW": [-2.8, -0.2, 1.7], "RPBE": [-4.8, -1.8, 0.4], "range": [2.3, 1.9, 1.5], "range_without_RPBE": [0.3, 0.3, 0.2]}}}, "in_rev-vdW-DF2": {"apart": {"cyclo[C(CHC)CCHCHCH]*": "C to 3 Rh; C to 1 Rh (×4); C to 2 Rh (×2)", "O*": "O to 2 Rh", "cyclo[C(CHC)CCCHCH]*": "C to 3 Rh; C to 1 Rh (×4); C to 2 Rh (×2)", "OH*": "O to 2 Rh"}, "along_the_path": {"before": {"eV_against_the_top_on_the_structures_mesh": -1.5, "parting_C6–H7_Å": 1.1, "forming_H7–O12_Å": 4.09, "bonded": "C to 3 Rh; C to 1 Rh (×4); C to 2 Rh (×2); O to 2 Rh"}, "top": {"eV_against_the_top_on_the_structures_mesh": 0.0, "parting_C6–H7_Å": 1.4, "forming_H7–O12_Å": 1.21, "bonded": "C to 3 Rh; C to 1 Rh (×4); C to 2 Rh (×2); O to 2 Rh"}, "after": {"eV_against_the_top_on_the_structures_mesh": -1.44, "parting_C6–H7_Å": 5.29, "forming_H7–O12_Å": 0.98, "bonded": "C to 3 Rh; C to 1 Rh (×4); C to 2 Rh (×2); O to 2 Rh"}}, "at_the_top": {"bonds_to_the_slab_Å": {"C1–Rh(s)": [1.96, 1.97, 2.05], "C2–Rh(s)": [2.23], "C4–Rh(s)": [2.17], "C5–Rh(s)": [2.02, 2.28], "C6–Rh(s)": [2.23, 2.52], "C8–Rh(s)": [2.1], "C10–Rh(s)": [2.4], "O12–Rh(s)": [2.0, 2.03]}, "own_bonds_Å": {"C1–C2": 1.44, "C2–C4": 1.45, "C4–C5": 1.51, "C5–C6": 1.44, "C6–H7": 1.4, "C6–C8": 1.48, "C4–C10": 1.44, "C8–C10": 1.44, "H7–O12": 1.21}, "bader_charge_e": -1.37, "bader_charges_e": {"C1": -0.31, "C2": -0.07, "C4": -0.06, "C5": -0.2, "C6": -0.3, "C8": -0.1, "C10": -0.1, "O12": -0.86}, "work_function_eV": {"clean": 5.15, "with_it": 4.63}, "d_band_centre_of_the_bonded_atoms_when_clean_eV": -1.78, "largest_move_of_a_slab_atom_Å": 0.23, "wavenumbers_cm-1": "1363i 135 229 271 281 302 338 346 382 403 437 473 479 569 589 598 668 755 761 789 817 902 965 1001 1100 1118 1158 1181 1209 1269 1288 1358 1384 3014 3069 3104", "structure_Å": "C1 0.00 0.00 0.05; C2 -0.06 -0.87 1.19; H3 -0.70 -0.65 2.05; C4 1.05 -1.79 1.30; C5 2.37 -1.74 0.57; C6 3.05 -2.97 0.88; H7 4.17 -3.81 0.82; C8 2.18 -3.77 1.78; H9 2.58 -4.53 2.45; C10 0.98 -3.02 2.05; H11 0.28 -3.23 2.85; O12 4.76 -4.84 0.63; Rh(s) 0.80 -1.14 -1.46; Rh(s) -1.31 0.56 -1.31; Rh(s) 1.17 1.43 -0.60; Rh(s) -0.51 -2.81 0.18; Rh(s) 2.89 -2.87 -1.34; Rh(s) 3.24 -0.32 -0.57; Rh(s) 1.42 -4.71 0.05; Rh(s) 5.05 -4.55 -1.35; Rh(s) 3.58 -6.33 0.02"}}, "run_times": ["a search for a fragment's poses with the learned potential PET-MAD (83 atoms): 842 s on 16 vCPUs (Intel Xeon).", "a search for a step's saddles with the learned potential PET-MAD (84 atoms): 1,061 s on 16 vCPUs (Intel Xeon).", "rev-vdW-DF2 search for a saddle and its ends in our DFT code, with the learned potential PET-MAD choosing the steps (84 atoms): 1,191 s on 16 vCPUs (AMD EPYC).", "rev-vdW-DF2 relaxation of a slab in our DFT code (72 atoms): 34 s on 16 vCPUs (AMD EPYC).", "rev-vdW-DF2 single point on a slab in our DFT code, with a search for lower electronic states, 3 runs (72 to 84 atoms): 25 to 363 s each on 16 vCPUs (AMD EPYC).", "r²SCAN+rVV10 single point on a slab in our DFT code, with a search for lower electronic states, 2 runs (72 to 84 atoms): 122 to 183 s each on 16 vCPUs (AMD EPYC).", "optB88-vdW single point on a slab in our DFT code, with a search for lower electronic states, 2 runs (72 to 84 atoms): 38 to 117 s each on 16 vCPUs (AMD EPYC, Intel Xeon).", "RPBE single point on a slab in our DFT code, with a search for lower electronic states, 2 runs (72 to 84 atoms): 29 to 143 s each on 16 vCPUs (AMD EPYC, Intel Xeon).", "searches for saddles and their ends with a learned potential, and not DFT (84 atoms): 10 s on one shared H100.", "rev-vdW-DF2 force constants of an adsorbate by finite differences in our DFT code, 2 runs (84 atoms): 628 to 671 s each on 16 vCPUs (AMD EPYC)."]}